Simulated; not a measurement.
{"formula": "KAc(SO4)2", "space_group": "P-1", "property": "spin–orbit splittings at the band edges", "method": {"name": "r²SCAN with spin–orbit coupling", "program": "dft", "known_error": "In our tests on 11 semiconductors with no atom heavier than tellurium, r²SCAN's split-off energies were typically 5% under the measured ones (in Carrier and Wei, arXiv:cond-mat/0403409), while its gaps are usually too narrow, and its spin splittings have had only one test against measurement (Sakano et al., arXiv:1205.3005)."}, "notes": ["The bands, and so the gap, were made self-consistent with spin–orbit coupling, with no atom moved.", "The crystal has an inversion, which with time reversal keeps every level twofold, so no band's spins are split.", "Coordinates of k are in the reciprocal axes of the conventional cell.", "The remaining notes are on the crystal's structure and ground state.", "The gap in r²SCAN is typically 20 to 30% too narrow, by our tests."], "structure": {"cell": {"a": 5.453, "b": 7.109, "c": 8.637, "alpha": 87.51, "beta": 88.43, "gamma": 90.16}, "sites": [["K", "2i", 0.2516, 0.1556, 0.3183], ["Ac", "2i", 0.2022, 0.3266, 0.8037], ["S", "2i", 0.2622, 0.6804, 0.4322], ["S", "2i", 0.2654, 0.8098, 0.9486], ["O", "2i", 0.0428, 0.8039, 0.4236], ["O", "2i", 0.0779, 0.6635, 0.9142], ["O", "2i", 0.1864, 0.8888, 0.0967], ["O", "2i", 0.2479, 0.5493, 0.3029], ["O", "2i", 0.2636, 0.5802, 0.5846], ["O", "2i", 0.2814, 0.9548, 0.8223], ["O", "2i", 0.488, 0.7955, 0.4094], ["O", "2i", 0.4936, 0.285, 0.0373]], "relaxed_in": "r²SCAN", "starting_structure": "a guess, made by putting other elements into another crystal's structure, and relaxing or resizing it with learned potentials"}, "values": {"r²SCAN_gap_without_the_coupling_eV": 6.77, "r²SCAN_gap_with_the_coupling_eV": 6.77, "valence_top_at": "near k = (0.04, −0.22, 0.1)", "conduction_bottom_at": "Γ", "valence_spin_splitting_meV": 0, "valence_spin_splitting_coefficient_α_eV_Å": 0, "conduction_spin_splitting_meV": 0, "conduction_spin_splitting_coefficient_α_eV_Å": 0}, "ground_state": {"method": "r²SCAN", "program": "dft", "energy_above_hull_meV_per_atom": 0, "magnetic_order": "none"}, "notes_on_the_results": {"notes": ["Without the coupling, neither edge is a threefold level that lies clear of the other bands, so no split-off energy is given."]}, "run_times": {"this_property": ["r²SCAN+SOC single point with band energies (24 atoms, 36 k-points, with a search for the band edges over many further k-points): 36 min on 16 vCPUs (Intel Xeon)."]}}